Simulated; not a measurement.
{"formula": "Cu6GaSi", "space_group": "Pmm2", "property": "relaxed structure and formation energy", "method": {"name": "r²SCAN", "program": "dft", "known_error": "On alloys and other crystals with few anions or none in our tests, it missed measured formation enthalpies by 0.05 eV per atom and volumes by 1.5% on average. Its competing phases and elements may have used any of our builds. Put on one zero, their energies agreed within 0.13 meV per atom in nine of ten, but about one magnetic run in fifty ended in another state."}, "notes": ["A learned potential took the relaxation's first steps, and DFT finished it. No distortion of lower symmetry was looked for, except any that an order of spins or orbitals brings, so the crystal may be unstable against one.", "The hull is built from a list of measured and predicted phases of these elements, in the same method. Most of those were relaxed by a learned potential and then loosely by DFT, which in a few left the potential's cell as it was.", "In our tests the cohesive energies of 22 transition metals missed by 0.4 eV per atom on average, and a compound carries its elements' errors in proportion.", "The states at the Fermi level are averaged over about 0.1 eV.", "A label such as Cu1 counts that element's sites, in the structure's order.", "The formation energy is relative to fcc Cu, α-Ga and diamond Si."], "values": {"formation_energy_eV_per_atom": -0.085, "energy_above_hull_meV_per_atom": 10, "cohesive_energy_eV_per_atom": 3.94, "band_gap_eV": 0.0, "states_at_fermi_level_per_eV_per_atom": 0.28, "unenhanced_sommerfeld_coefficient_mJ_per_K2_per_mol_of_atoms": 0.66, "density_g_per_cm3": 8.37, "volume_Å3_per_atom": 11.87, "magnetic_order": "none", "dimensions_of_bonding": 3, "is_polar": true, "nearest_neighbours_Å": {"Cu–Cu": 2.51, "Cu–Si": 2.52, "Cu–Ga": 2.54}, "neighbours": {"Cu1": "8 Cu (2 at 2.51, 4 at 2.55 and 2 at 2.61 Å), 2 Si at 2.52 Å and 2 Ga at 2.58 Å [anticuboctahedron]", "Cu2": "8 Cu (4 at 2.56, 2 at 2.58 and 2 at 2.60 Å), 2 Ga at 2.57 Å and 2 Si at 2.58 Å [anticuboctahedron]", "Cu3": "8 Cu at 2.51 to 2.64 Å, 2 Si at 2.52 Å and 2 Ga at 2.55 and 2.63 Å [anticuboctahedron]", "Cu4": "8 Cu at 2.53 to 2.62 Å, 2 Si at 2.54 and 2.59 Å and 2 Ga at 2.54 Å [anticuboctahedron]", "Ga": "12 Cu at 2.54 to 2.63 Å [anticuboctahedron]", "Si": "12 Cu at 2.52 to 2.59 Å [anticuboctahedron]"}, "shortest_distances_of_other_pairs_Å": {"Ga–Si": 3.65}, "lowest_mixture_of_other_formulas": [{"formula": "Cu4Si", "space_group": "P2_13", "share_of_atoms": 0.586, "formation_energy_eV_per_atom": -0.081, "structure_is_from": "our own calculations"}, {"formula": "Cu9Ga4", "space_group": "P-43m", "share_of_atoms": 0.406, "formation_energy_eV_per_atom": -0.118, "structure_is_from": "the Materials Project"}, {"formula": "Si", "share_of_atoms": 0.008}], "energy_above_that_mixture_meV_per_atom": 10}, "structure": {"cell": {"a": 4.126, "b": 5.158, "c": 4.464}, "sites": [["Cu", "1a", 0, 0, 0], ["Cu", "1d", 0.5, 0.5, 0.3214], ["Cu", "2g", 0, 0.2439, 0.487], ["Cu", "2h", 0.5, 0.2457, 0.8193], ["Ga", "1b", 0, 0.5, 0.9763], ["Si", "1c", 0.5, 0, 0.3255]], "relaxed_in": "r²SCAN", "before_relaxation": {"source": "a guess, made by putting other elements into a known structure and scaling its cell", "space_group": "Pmm2", "cell": {"a": 4.11, "b": 5.11, "c": 4.446}, "sites": [["Cu", "1a", 0, 0, 0], ["Cu", "1d", 0.5, 0.5, 0.3343], ["Cu", "2g", 0, 0.2508, 0.5036], ["Cu", "2h", 0.5, 0.2526, 0.8334], ["Ga", "1b", 0, 0.5, 0.9963], ["Si", "1c", 0.5, 0, 0.3344]]}}, "notes_on_the_results": {"notes": ["Another structure of this formula, one from Alexandria in space group P-6m2, lies 8 meV per atom above the crystal.", "No lower state came from starting with parallel spins."]}, "run_times": {"relaxation_and_ground_state": ["The learned potential PET-MAD, first guess at the structure, which DFT may not use (8 atoms): 10 s on 4 vCPUs (AMD EPYC).", "r²SCAN single point, 5 runs (8 atoms): from 9 s (96 k-points, spin-polarised) to 27 s (896 k-points) on 4 vCPUs, summing to 82 s.", "r²SCAN relaxation, 2 runs (8 atoms): 16 s (420 k-points, 9 steps) and 17 s (896 k-points, 5 steps) on 16 vCPUs (AMD EPYC).", "r²SCAN single point with band energies (8 atoms, 480 k-points, bands at 374 k-points): 11 s on 16 vCPUs (AMD EPYC).", "Together these used 18 vCPU-minutes."]}}